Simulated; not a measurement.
{"conductor": "CoSi2 (fluorite)", "boundary": "Σ9 (221)[1-10] symmetric tilt boundary", "disorientation_deg": 38.9, "guest": "Ru in place of Co", "series": ["The resistance that guests add to the Σ9 (221)[1-10] symmetric tilt boundary of CoSi2 (fluorite)", "The resistance that Ru adds to conductors' grain boundaries"], "method": "Landauer transmission at zero bias between two semi-infinite perfect crystals, from plane-wave PAW DFT in our DFT code, in r²SCAN, PBEsol and LAK (the meta-GGA of Lebeda, Aschebrock and Kümmel), all on one structure. The junction's potential comes from a slab of 166 atoms, with about 15 Å or more of each crystal, k-points that span 38 Å or more, a Gaussian smearing of 0.1 eV and no search for lower electronic states. Each crystal's potential comes from a bulk run of its own. The plane waves fade out smoothly around 510 eV in r²SCAN, 390 eV in PBEsol and 570 eV in LAK. The conductance per area, G, is averaged over the electrons' energies at 300 K, with the atoms at rest, and is summed over 632 inequivalent k-points in r²SCAN, which the program refined. With G₁ and G₂ the perfect crystals' ballistic conductances, the specific resistance is 1/G − (1/G₁ + 1/G₂)/2, a formula that takes the arriving electrons' directions to be randomised. 1 fΩ m² is 10⁻¹⁵ Ω m². Those sizes and methods are of the cell with 2.36 guests per nm². The clean boundary has the same cutoffs, in its own repeat.", "structure_found_by": "The clean boundary is flat, ordered and at 0 K. 718 trials on interatomic potentials, ranked by the learned potential PET-MAD, proposed its forms, at the crystal's own composition. r²SCAN relaxed the best in a periodic bicrystal, whose boundaries are about 12 Å apart, and this is the lowest that ended soundly, or the simplest that ties with it. It was then set between two perfect crystals at r²SCAN's lattice, which were held at the offset of that bicrystal's grains, and r²SCAN relaxed the 19 Å between them again, in a slab with about 7 Å or more of each. At 0.79 guests per nm², a learned potential proposed the guest's sites, r²SCAN relaxed 5 of them, and the lowest sound one was taken. Each denser cell starts from that site in a smaller repeat, with no new search, so it needn't be the lowest form at its coverage, and whether it would form wasn't calculated. Every cell was relaxed as a bicrystal with guests at one of its two boundaries, whose grains could part and slide, and then between perfect crystals as the clean one was. The guests are an ordered array, and not a random one. The dilute guest had no moment over 0.1 μB, so no cell has spin.", "tests": "On 15 ordered grain boundaries in 11 conductors, 25 Å of each crystal in the slab changed the resistance by at most 0.5%. Relaxing a region about 10 Å thicker around each of those boundaries changed its resistance by at most 2%. As a second code, SIESTA with TBtrans repeated 200 of our smaller ordered boundaries in PBEsol, on the same structures and by the same formula. Of those, 95 had a guest, and 183 were drawn at random. It gave no result on 2 more. Our DFT code's whole resistance differed from SIESTA's by a median 1.3%, and by at most 20%. In seven null tests, in which the guest was the host's own atom in a shaken supercell, the resistance came within 1.5% of the clean boundary's, and our margin for a real change is twice that. Without the refined run, what the guests add in the main method moved by a median 0.2% of the clean boundary's resistance, and by at most 3%, in 51 cells of 19 cases. A null test at copper's coherent twin was then 3.6% off, so without that run the margin is 7% at a boundary that reflects under a tenth.", "lab_check": "We found no usable measurement of what a known amount of an impurity adds to a boundary's resistance. On elemental metals' clean boundaries this method missed its lab check, as in earlier studies, since real polycrystals resisted up to several times as much.", "the_dilute_site": {"about": "In r²SCAN, PBEsol and RPBE, on r²SCAN's structures, scaled to each method's lattice, at a fixed length and at 0 K. A negative energy favours the boundary over the guest's lowest such site in the bulk. In 20 tests, twice the area moved such an energy by about 0.04 eV on average (3 to 6% of the mean size), and by 0.2 eV at most. The lab check above isn't of these energies.", "sort": "in place of Co", "distance_from_the_boundary's_plane_A": 1.92, "segregation_energy_eV": {"r²SCAN": -0.8, "PBEsol": -0.78, "RPBE": -0.66}}, "by_coverage": [{"guests_per_nm2": 0.79, "guests'_spacing_along_their_rows_and_between_those_A": [11.3, 11.2], "doubts": ["Some of these results are doubtful; see the notes after them."], "results": {"r²SCAN": {"specific_resistance_fOhm_m2": 1.88, "conductance_per_fOhm_m2": 0.3218, "perfect_crystal's_ballistic_conductance_per_fOhm_m2": 0.813, "percent_of_channels_reflected": 60.4, "program's_estimate_of_the_k_sum's_error_in_the_conductance_percent": 0.7}, "PBEsol": {"specific_resistance_fOhm_m2": 1.8, "conductance_per_fOhm_m2": 0.3312, "perfect_crystal's_ballistic_conductance_per_fOhm_m2": 0.82, "percent_of_channels_reflected": 59.6, "program's_estimate_of_the_k_sum's_error_in_the_conductance_percent": 0.7}, "LAK": {"specific_resistance_fOhm_m2": 1.94, "conductance_per_fOhm_m2": 0.3148, "perfect_crystal's_ballistic_conductance_per_fOhm_m2": 0.806, "percent_of_channels_reflected": 61.0, "program's_estimate_of_the_k_sum's_error_in_the_conductance_percent": 0.8}}, "clean_boundary's_specific_resistance_fOhm_m2": {"r²SCAN": 1.98, "PBEsol": 1.9, "LAK": 2.05}, "added_resistance_fOhm_m2": {"r²SCAN": -0.1, "PBEsol": -0.1, "LAK": -0.12}, "added_as_percent_of_the_clean": {"r²SCAN": -5, "PBEsol": -5, "LAK": -6}, "agreement": "All 3 methods with a value have it lower the resistance, by 5% to 6%.", "in_r²SCAN": {"guest's_neighbours_within_1.25_times_its_shortest_bonds_A": {"Si": [2.35, 2.35, 2.38, 2.48, 2.48, 2.51, 2.56, 2.86, 2.86], "Co": [2.72]}, "widening_over_the_clean_boundary_A": 0.01, "grains'_slide_from_the_start_A": 0.02, "largest_change_in_a_distance_under_3.5_A_from_the_start_A": 0.01, "guest's_Bader_charge_e": -1.2}, "notes_on_the_results": {"doubts": ["In r²SCAN and PBEsol and LAK this cell or the clean one lacks the second, refined self-consistent run, so their difference is less sure."]}}, {"guests_per_nm2": 2.36, "guests'_spacing_along_their_rows_and_between_those_A": [3.8, 11.3], "doubts": ["Some of these results are doubtful; see the notes after them."], "results": {"r²SCAN": {"specific_resistance_fOhm_m2": 1.78, "conductance_per_fOhm_m2": 0.3325, "perfect_crystal's_ballistic_conductance_per_fOhm_m2": 0.813, "percent_of_channels_reflected": 59.1, "program's_estimate_of_the_k_sum's_error_in_the_conductance_percent": 0.8}, "PBEsol": {"specific_resistance_fOhm_m2": 1.71, "conductance_per_fOhm_m2": 0.3412, "perfect_crystal's_ballistic_conductance_per_fOhm_m2": 0.82, "percent_of_channels_reflected": 58.4, "program's_estimate_of_the_k_sum's_error_in_the_conductance_percent": 0.8}, "LAK": {"specific_resistance_fOhm_m2": 1.83, "conductance_per_fOhm_m2": 0.3258, "perfect_crystal's_ballistic_conductance_per_fOhm_m2": 0.807, "percent_of_channels_reflected": 59.6, "program's_estimate_of_the_k_sum's_error_in_the_conductance_percent": 0.7}}, "clean_boundary's_specific_resistance_fOhm_m2": {"r²SCAN": 1.98, "PBEsol": 1.9, "LAK": 2.05}, "added_resistance_fOhm_m2": {"r²SCAN": -0.2, "PBEsol": -0.18, "LAK": -0.22}, "added_as_percent_of_the_clean": {"r²SCAN": -10, "PBEsol": -10, "LAK": -11}, "agreement": "All 3 methods with a value have it lower the resistance, by 10% to 11%.", "in_r²SCAN": {"guest's_neighbours_within_1.25_times_its_shortest_bonds_A": {"Si": [2.34, 2.34, 2.38, 2.46, 2.46, 2.53, 2.54, 2.89, 2.89], "Co": [2.73]}, "widening_over_the_clean_boundary_A": 0.04, "grains'_slide_from_the_start_A": 0.1, "largest_change_in_a_distance_under_3.5_A_from_the_start_A": 0.08, "guest's_Bader_charge_e": -1.21}, "notes_on_the_results": {"doubts": ["In r²SCAN and PBEsol and LAK this cell or the clean one lacks the second, refined self-consistent run, so their difference is less sure."]}}], "the_boundary": {"about": "In r²SCAN, for the clean boundary in the periodic bicrystal. A bond joins unlike atoms within 2.88 Å. An atom is disturbed if its neighbours lie, as a root mean square, over a tenth of the shortest bond from their places in either grain.", "lattice_constants_A": [5.316, 5.316, 5.316], "energy_J_m2": 0.974, "excess_volume_A3_per_A2": 0.09, "repeat's_area_A2": 42.4, "the_boundary's_plane_is": "a glide plane", "disturbed_atoms_per_nm2": 51.9, "net_bonds_missing_per_nm2": 9.4, "shortest_distances_A": {"bicrystal": {"Co–Co": 2.78, "Co–Si": 2.17, "Si–Si": 2.36}, "bulk": {"Co–Co": 3.76, "Co–Si": 2.3, "Si–Si": 2.66}}}, "structure_at_2.36_guests_per_nm2": {"guest's_place_among_the_atoms_between_counted_from_0": 25, "repeat_in_the_plane_A": [[3.7587, 0.0, 0.0], [0.0, 11.276, 0.0]], "lower_crystal": {"fills_the_heights_below_A": 2.926, "vectors_A": [[-3.7587, 0.0, 0.0], [0.0, -11.276, 0.0], [1.8793, 3.1322, 0.8859]], "atoms_A": [["Co", 0.922, 1.88, -0.397], ["Si", 0.922, 1.254, 1.818], ["Si", 0.922, 0.001, 6.248]]}, "atoms_between_A": [["Co", 0.921, 3.138, 3.147], ["Si", 2.8, 1.886, 3.578], ["Si", 0.921, 7.515, 3.597], ["Co", 2.8, 6.264, 4.036], ["Si", 0.921, 5.015, 4.492], ["Si", 2.8, 10.656, 4.48], ["Co", 0.92, 9.4, 4.911], ["Si", 2.799, 8.142, 5.373], ["Si", 0.92, 2.528, 5.366], ["Co", 2.799, 1.276, 5.791], ["Si", 0.92, 0.013, 6.224], ["Si", 2.799, 5.65, 6.257], ["Co", 0.919, 4.399, 6.724], ["Si", 0.919, 8.762, 7.118], ["Si", 2.799, 3.126, 7.149], ["Co", 2.798, 7.514, 7.6], ["Si", 2.798, 0.627, 7.989], ["Si", 0.919, 6.256, 8.103], ["Co", 0.918, 10.649, 8.418], ["Si", 2.797, 9.434, 8.887], ["Si", 0.918, 3.74, 8.896], ["Co", 2.797, 2.461, 9.373], ["Si", 0.918, 1.247, 9.764], ["Si", 2.798, 7.024, 9.777], ["Si", 2.798, 4.241, 10.56], ["Ru", 0.918, 5.641, 10.569], ["Si", 0.916, 10.123, 10.63], ["Co", 2.796, 8.908, 11.163], ["Si", 0.917, 7.819, 11.533], ["Si", 2.794, 2.001, 11.734], ["Co", 0.913, 0.695, 11.942], ["Si", 2.791, 10.81, 12.302], ["Si", 2.8, 5.22, 12.723], ["Co", 0.92, 6.414, 13.189], ["Si", 2.799, 7.738, 13.394], ["Si", 0.921, 2.119, 13.598], ["Co", 2.801, 3.276, 13.872], ["Si", 0.922, 4.513, 14.414], ["Si", 2.807, 10.124, 14.563], ["Co", 0.927, 0.101, 14.668], ["Si", 2.804, 1.402, 15.264], ["Si", 0.924, 7.0, 15.327], ["Co", 2.804, 8.257, 15.685], ["Si", 0.925, 9.517, 16.147], ["Si", 2.802, 3.87, 16.142], ["Co", 0.923, 5.098, 16.625], ["Si", 0.924, 0.721, 16.964], ["Si", 2.803, 6.371, 17.043], ["Co", 2.803, 1.966, 17.444], ["Si", 2.803, 8.873, 17.919], ["Si", 0.924, 3.215, 17.93], ["Co", 0.924, 10.141, 18.333], ["Si", 2.803, 0.11, 18.804], ["Si", 0.923, 5.747, 18.821], ["Co", 2.803, 7.007, 19.251], ["Si", 0.923, 8.262, 19.682], ["Si", 2.803, 2.6, 19.671], ["Co", 0.923, 3.859, 20.136], ["Si", 2.802, 5.114, 20.569], ["Si", 0.923, 10.753, 20.564], ["Co", 2.802, 0.729, 21.017], ["Si", 0.923, 1.977, 21.453], ["Si", 2.802, 7.622, 21.466], ["Co", 0.923, 8.874, 21.901]], "upper_crystal": {"fills_the_heights_above_A": 22.124, "vectors_A": [[3.7587, 0.0, 0.0], [0.0, 11.276, 0.0], [-1.8793, -3.1322, 0.8859]], "atoms_A": [["Co", 2.802, 9.498, 12.157], ["Si", 2.802, 10.125, 14.372], ["Si", 2.802, 11.377, 18.801]]}}, "run_times": ["r²SCAN relaxation between two leads, in our DFT code (112 atoms): 14 s on one H200.", "r²SCAN relaxation of a bicrystal and its third vector, in our DFT code, 4 runs (84 to 252 atoms): 21 to 398 s each on 32 vCPUs (AMD EPYC, Intel Xeon).", "r²SCAN relaxation between two leads, in our DFT code, 2 runs (112 to 336 atoms): 127 to 706 s each on 32 vCPUs (AMD EPYC, Intel Xeon).", "r²SCAN transmission in our DFT code (498 atoms): 801 s on one H100.", "PBEsol transmission in our DFT code (498 atoms): 683 s on one H100.", "LAK transmission in our DFT code (498 atoms): 2,579 s on one H100.", "r²SCAN transmission in our DFT code, 2 runs (166 atoms): 601 to 1,300 s each on 32 vCPUs (AMD EPYC).", "PBEsol transmission in our DFT code, 2 runs (166 atoms): 868 to 1,169 s each on 32 vCPUs (AMD EPYC, AMD EPYC 9755).", "LAK transmission in our DFT code, 2 runs (166 atoms): 1,229 to 3,551 s each on 32 vCPUs (AMD EPYC 9755, Intel Xeon)."]}